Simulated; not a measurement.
{"formula": "PbCdZnF6", "space_group": "P-31c", "property": "refractive index and optical absorption", "method": {"name": "r²SCAN by independent particles, moved to HSE06's gap, without excitons, local fields, phonons or spin–orbit coupling", "program": "dft", "known_error": "In our tests on 54 crystals with direct gaps over 1.2 eV, it missed the refractive index measured below the gap by 3% on average, while Abbe numbers were about a quarter too high, and absorption near the edge was often only half the measured."}, "notes": ["If p, d or f levels of Pb form a band edge, spin–orbit coupling mixes them, which can shrink the spread between polarisations.", "The onsets share the error of HSE06's gap. In our tests on ten halides of Tl or Pb, HSE06 without spin–orbit coupling missed the measured gap by 0.3 eV on average, either way.", "In our tests on five halides of Tl or Pb, HSE06's gap with the coupling was 0.4 to 1.0 eV narrower than the measured one.", "Coordinates of k are in the reciprocal axes of the conventional cell.", "The remaining notes are on the crystal's structure and ground state.", "Without spin–orbit coupling, the gap in r²SCAN of a halide of Tl or Pb is typically about 10% too narrow.", "With spin–orbit coupling a gap in r²SCAN is usually too narrow, so it needn't be nearer the real one than the gap without."], "caution": "Some of these results are doubtful; see the notes after them.", "structure": {"cell": {"a": 5.618, "c": 10.244}, "sites": [["Pb", "2b", 0, 0, 0], ["Cd", "2c", "1/3", "2/3", 0.25], ["Zn", "2d", "2/3", "1/3", 0.25], ["F", "12i", 0.0263, 0.371, 0.6399]], "relaxed_in": "r²SCAN", "starting_structure": "a calculated one from the Alexandria database"}, "values": {"refractive_index_at_long_wavelengths": 1.62, "electronic_permittivity": 2.63, "refractive_index_at_589_nm": 1.64, "refractive_index_at_589_nm_by_polarisation": {"across c": 1.65, "along c": 1.64}, "birefringence_at_long_wavelengths": 0.01, "birefringence_at_589_nm": 0.009, "abbe_number": 41, "onset_of_direct_absorption_at_1_per_μm_eV": 5.66, "onset_above_band_gap_eV": 0.49, "onset_of_direct_absorption_at_10_per_μm_eV": 6.01, "direct_absorption_at_589_nm_per_μm": 0, "efficiency_of_an_ideal_solar_cell_0.5_μm_thick_by_direct_absorption_percent": 0.0}, "ground_state": {"method": "r²SCAN", "program": "dft", "energy_above_hull_meV_per_atom": 42, "magnetic_order": "none"}, "notes_on_the_results": {"notes": ["Every transition is moved up by 0.99 eV, which makes the least direct gap 5.66 eV, as in HSE06. The band gap in HSE06 is 5.18 eV, and without phonons nothing is absorbed between the two.", "The transition across r²SCAN's least direct gap, at a point near k = (0.06, 0.01, 0), is allowed: its Kane energy 2|p|²/m is 2.22 eV, as a mean over polarisations (0.00 across c and 6.7 along c).", "Some polarisation reaches 1 per μm at 5.66 eV, and at 5.98 eV all of them do, a spread of 0.31 eV. By axis, it is first reached at 5.98 eV across c and 5.66 eV along c.", "Up to 13 eV, the mean ε₂, smoothed by 0.1 eV, has peaks of 2.1 at 6.2 eV and 2.9 at 8.5 eV.", "Spin–orbit coupling, which is left out, narrows the least direct gap by 0.22 eV, and may move the onsets by as much."]}, "run_times": {"this_property": ["HSE06 single point with band energies (18 atoms, 32 k-points, bands at 2 k-points): 41 s on 16 vCPUs (Intel Xeon).", "r²SCAN single point with independent-particle optics (18 atoms, 75 k-points, 147 bands, k·p interpolation between the k-points): 31 s on 4 vCPUs (AMD EPYC).", "r²SCAN single point with independent-particle optics (18 atoms, 75 k-points, 1 k-point for the optics, 36 empty bands): 10 s on 4 vCPUs (AMD EPYC).", "Together these used 14 vCPU-minutes."]}}